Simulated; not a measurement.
{"formula": "CuZnP2O7", "space_group": "P-1", "property": "effective masses", "method": {"name": "r²SCAN without spin–orbit coupling or phonons, as the bare bands' conductivity masses, averaged over each edge's carriers at 300 K", "program": "The DFT code and BoltzTraP2 26.3.1"}, "notes": ["A carrier's mass is the harmonic mean over directions.", "The distance to the next band is the least at one k-point, among the states within 0.1 eV of the edge.", "The moments are held in their order, which a real crystal may have lost at 300 K. Another order, even of nearly the same energy, can halve or double a heavy mass.", "Values are capped at 50 mₑ. A heavier mass is only rough, and the interpolation's noise can make it far too light.", "The remaining notes are on the crystal's structure and ground state.", "r²SCAN can choose the wrong magnetic order, or give one to a crystal that really has none."], "caution": "Some of these results are doubtful; see the notes after them.", "values": {"electron_mass_mₑ": 18, "electron_masses_by_direction_mₑ": {"at 8° from [110]": 10, "at 10° from [1−10]": 15, "at 2° from the normal to the ab plane": "over 50"}, "electron_density_of_states_mass_mₑ": 13, "effective_density_of_conduction_states_at_300_K_per_cm3": 1.2e+21, "distance_to_the_next_conduction_band_of_its_spin_eV": 0.0, "hole_mass_mₑ": 21, "hole_masses_by_direction_mₑ": {"along [1−1−1]": 8.8, "at 16° from [110]": 48, "at 12° from [1−11]": "over 50"}, "hole_density_of_states_mass_mₑ": 16, "effective_density_of_valence_states_at_300_K_per_cm3": 1.7e+21, "distance_to_the_next_valence_band_of_its_spin_eV": 0.0}, "structure": {"cell": {"a": 6.279, "b": 6.08, "c": 7.113, "alpha": 75.96, "beta": 69.68, "gamma": 80.83}, "sites": [["Cu", "2i", 0.0939, 0.1617, 0.2763], ["Zn", "2i", 0.285, 0.4403, 0.6985], ["P", "2i", 0.2105, 0.6582, 0.2645], ["P", "2i", 0.3612, 0.8998, 0.826], ["O", "2i", 0.0663, 0.4889, 0.2446], ["O", "2i", 0.0514, 0.8472, 0.3549], ["O", "2i", 0.215, 0.7648, 0.7656], ["O", "2i", 0.248, 0.1311, 0.8658], ["O", "2i", 0.3943, 0.1027, 0.3093], ["O", "2i", 0.3699, 0.5439, 0.3862], ["O", "2i", 0.3775, 0.7501, 0.0443]], "relaxed_in": "r²SCAN", "starting_structure": "a calculated one from the Materials Project"}, "ground_state": {"method": "r²SCAN", "program": "dft", "energy_above_hull_meV_per_atom": 10, "magnetic_order": "antiferromagnetic"}, "notes_on_the_results": {"notes": ["Electrons: 10.3 mₑ at 8° from [110], 15.0 at 10° from [1−10] and 200 at 2° from the normal to the ab plane, with a harmonic mean of 17.8. Their density-of-states mass, with all bands and valleys, is 13.3 mₑ. At the edge's own wavevector, the next band of its spin lies 0.05 eV higher. Among the states within 0.1 eV of the edge, that vertical distance falls to zero.", "Holes: 8.84 mₑ along [1−1−1], 47.5 at 16° from [110] and 100 at 12° from [1−11], with a harmonic mean of 20.8. Their density-of-states mass, with all bands and valleys, is 16.4 mₑ. At the edge's own wavevector, the next band of its spin lies 0.12 eV lower. Among the states within 0.1 eV of the edge, that vertical distance falls to zero.", "HSE06 puts a band edge in another valley, so the masses may differ from these.", "The gap of these bands, 1.88 eV, is well under HSE06's, 4.40, but HSE06 can overstate the gaps of such compounds, so either may be the nearer.", "The magnetic cell is twice as large as the crystal's primitive cell. That folds the bands, so the next band can be the same one, brought from another wavevector.", "The remaining notes are on the crystal's structure and ground state.", "The crystal's relaxation moved far from the starting structure.", "The crystal lies 10 meV per atom above another structure of this formula, one from the Materials Project in space group P-1 too but with its atoms arranged differently.", "Without a U, the gap in r²SCAN of a compound with moments on an open d shell can be several times too narrow."], "on_the_method": {"known_error": "We have no test on magnets or on bands as narrow as its electrons' and holes', whose masses depend strongly on the functional, and whose real carriers often hop as small polarons."}}, "run_times": {"this_property": ["r²SCAN single point with band energies, 9 runs (44 atoms, 84 k-points, spin-polarised): from 34 s (bands at 1 k-point) to 2.5 min (bands at 160 k-points) on 16 vCPUs, summing to 14 min.", "BoltzTraP2, band interpolation and Boltzmann transport (44 atoms, 18 bands, 325 irreducible k-points): 7 s on 4 vCPUs (AMD EPYC).", "Together these used 3.9 vCPU-hours."]}}